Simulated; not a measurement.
{"material": "amorphous SiO₂/largely crystalline HfO₂ with an oxide layer of 75% Na and 25% Ta", "family": "dipole layers between amorphous silica and largely crystalline hafnia", "design": {"dopant": "Na", "codopant": "Ta", "share": 25}, "added_cations_1e14_per_cm2": {"Na": 5.44, "Ta": 1.81}, "method": "Learned potentials made this structure. NEP89 quenched the two films, and PET-MAD relaxed them, and then, with every mass set to 25 u, melted the middle of the stack at 5000 K, held it at 3200 K for 4.5 ps, cooled it to 1400 K in 9 ps and then to 100 K, and relaxed it. r²SCAN at 500 eV (PAW, Γ point, dipole correction) then relaxed it for up to 12 steps, towards 0.12 eV/Å. Atoms tagged 0 stayed where the potentials put them, and those tagged 2 moved as one body. The undoped stacks' and crystalline oxides' values were calculated beforehand in the DFT code, with the same PAW files. A threshold shift is the vacuum step of a blank, which is the same stack with a layer of HfO₂, less this stack's.", "check_against_measurements": "This method missed its check: for six elements, differences between mean shifts were 0.32 V off, where 0.25 was allowed and predicting no change gives 0.44. That supports a large change's direction, and not its size. The other quantities are unchecked. No measured shift was compared for Na.", "limits": "There is no silicon channel, gate metal or fixed charge, and the layer was put at the interface by hand. The potentials have no explicit long-range electrostatics. PET-MAD's energies favour large dipoles more than r²SCAN's do, so it probably exaggerates differences between layers. The slab's free faces can set its gap. The melt's height is fixed by an assumed volume for each oxide, which the added thickness mostly repeats.", "note": "This is one small glass. Its step scatters from glass to glass by 0.6 to 1.2 V, depending on the layer, so only the mean of many is a prediction. A state's shares are as the DFT code divides it among the atoms, and another division would give other shares.", "zero_of_the_shifts": "The blank only adds HfO₂ to HfO₂, which should shift nothing, yet its vacuum step lies 0.26 ± 0.05 V from that of the stack with no layer, for an unknown cause. So the zero of these shifts is unsure by about that much, and those from the blank were mostly more negative than the measured ones.", "threshold_shift_of_all_cells_V": {"mean": -1.334, "standard_error": 0.088, "cells": 127, "mean_from_the_stack_with_no_layer": -1.066}, "r2SCAN": {"vacuum_step_hafnia_less_silica_eV": 0.188, "slab_gap_eV": 3.628, "highest_filled_state_shares": {"Si": 0.0, "O": 0.95, "Hf": 0.05, "Na": 0.0, "Ta": 0.0}, "lowest_empty_state_shares": {"Si": 0.01, "O": 0.35, "Hf": 0.16, "Na": 0.01, "Ta": 0.47}, "threshold_shift_V": -0.809, "largest_force_left_eV_per_angstrom": 0.061, "dopants": {"Na": {"effective_coordination_number": 4.41, "oxygen_bond_angstrom": 2.353, "share_of_its_oxygens_on_Si": 0.75, "share_of_its_oxygens_on_Hf": 0.46}, "Ta": {"effective_coordination_number": 5.15, "oxygen_bond_angstrom": 1.938, "share_of_its_oxygens_on_Si": 0.4, "share_of_its_oxygens_on_Hf": 0.5}}, "Si_O_Si_bridges": 41, "oxygens_on_one_Si": 14, "O_O_bonds": 0}, "structure_from_the_learned_potentials": {"cell_angstrom": [10.5, 10.5, 29.0], "elements": "Si O O Si Si O O O O Si O O O Si O Si O Si O O O O Si O Si Si Si Si O O Si O O O Si Si Si Si O O O O Si O O O Si O O O O O O O O Si O O O O O O O O O Si O Si O Si O Si O O O Hf O O Hf O Hf Hf Hf O O Hf Hf O Hf O O O Hf O Hf O O O O O Hf Hf O O Hf O Hf O O O O O O Hf Hf O O Hf O O O O O Hf O Hf O O O Hf O Hf O O O Hf Hf O O Hf O O O O Na O Ta Na O O Na O O Na O O O Na Ta Na", "tags": "0111101011101010110111000111001100110100100001010011111111011110001000012122112121212112222112111121222122111121111221221211222222122112121121211111111111111111", "positions_angstrom": [[6.169, 8.598, 8.756], [0.87, 3.816, 12.552], [8.275, 9.584, 12.053], [8.909, 0.592, 11.919], [8.766, 5.758, 17.4], [3.147, 6.063, 6.997], [1.804, 7.496, 11.697], [7.966, 6.501, 6.253], [5.37, 8.124, 10.108], [8.001, 8.009, 12.305], [9.27, 3.892, 20.056], [3.481, 0.656, 8.416], [6.358, 4.09, 12.902], [1.668, 5.991, 7.687], [8.478, 6.342, 15.936], [1.436, 3.488, 6.388], [4.49, 1.638, 15.123], [0.914, 3.632, 14.196], [7.749, 8.847, 8.947], [0.761, 5.093, 14.913], [4.959, 1.237, 10.452], [2.166, 0.292, 14.602], [9.06, 3.06, 6.733], [9.16, 4.525, 7.378], [2.323, 1.757, 8.604], [10.247, 4.158, 11.417], [5.451, 4.548, 11.587], [0.959, 7.008, 10.491], [2.502, 4.258, 5.375], [5.231, 5.897, 5.597], [8.898, 7.925, 9.632], [8.859, 4.172, 12.261], [0.892, 1.212, 9.126], [1.892, 6.64, 9.167], [5.068, 7.62, 11.604], [7.765, 3.274, 13.086], [6.396, 6.218, 6.741], [3.176, 1.562, 14.18], [6.425, 4.864, 7.678], [9.197, 1.808, 7.767], [8.163, 7.214, 10.896], [5.918, 7.503, 7.596], [6.14, 3.351, 7.101], [2.119, 2.193, 7.052], [5.834, 2.175, 8.171], [2.8, 2.581, 9.943], [3.899, 4.96, 6.024], [4.157, 8.52, 12.625], [10.445, 3.09, 5.793], [4.702, 3.563, 6.352], [3.301, 7.648, 14.998], [3.299, 1.316, 12.518], [0.078, 5.615, 10.787], [9.965, 3.178, 10.098], [4.737, 6.056, 11.816], [3.811, 2.168, 11.185], [6.199, 4.382, 10.258], [9.058, 0.762, 10.276], [7.493, 2.953, 6.218], [8.682, 7.239, 13.503], [6.386, 7.887, 12.577], [10.403, 8.28, 10.093], [10.391, 5.7, 17.539], [9.209, 6.753, 8.585], [0.376, 6.528, 6.766], [5.028, 0.92, 8.835], [10.286, 0.677, 12.75], [9.854, 1.72, 9.249], [5.696, 10.062, 8.335], [9.309, 6.097, 7.136], [1.32, 4.409, 7.748], [1.002, 5.984, 16.308], [7.354, 10.122, 21.808], [4.298, 5.849, 19.35], [2.1, 2.386, 23.573], [5.604, 3.758, 22.098], [7.828, 3.199, 14.701], [8.041, 6.473, 18.704], [3.856, 6.341, 23.201], [2.529, 9.227, 19.958], [2.104, 3.756, 22.1], [2.392, 9.14, 16.226], [9.103, 9.008, 22.1], [6.593, 2.161, 17.313], [5.607, 5.196, 23.624], [5.142, 0.659, 16.971], [4.184, 6.486, 16.61], [7.352, 7.596, 21.616], [0.356, 6.343, 23.201], [0.351, 7.595, 21.616], [9.104, 7.637, 23.574], [5.717, 7.259, 17.874], [9.676, 10.293, 18.06], [5.606, 10.446, 23.623], [8.571, 2.657, 16.495], [6.948, 8.93, 14.896], [5.969, 3.655, 19.823], [4.853, 1.176, 19.082], [2.101, 7.636, 23.576], [9.873, 9.243, 14.5], [2.103, 9.007, 22.102], [7.356, 6.342, 23.2], [3.849, 7.595, 21.617], [8.682, 1.419, 18.888], [0.354, 1.093, 23.198], [0.354, 10.12, 21.81], [0.024, 2.564, 19.342], [2.396, 2.987, 14.435], [0.692, 10.131, 16.645], [10.312, 2.966, 17.431], [0.35, 2.344, 21.614], [3.174, 7.977, 17.661], [8.975, 0.722, 16.215], [6.732, 1.869, 19.379], [6.144, 5.247, 18.601], [9.104, 10.446, 23.624], [3.847, 2.344, 21.615], [0.044, 0.544, 14.857], [0.356, 4.872, 21.811], [2.105, 10.445, 23.624], [2.062, 2.722, 19.65], [5.601, 2.387, 23.569], [0.934, 7.56, 16.025], [4.006, 7.798, 19.506], [2.107, 5.194, 23.625], [3.854, 1.093, 23.199], [9.101, 2.387, 23.57], [3.854, 4.871, 21.81], [5.602, 7.637, 23.572], [9.104, 3.758, 22.098], [7.894, 4.389, 17.495], [7.355, 1.094, 23.197], [3.853, 10.12, 21.81], [5.614, 8.836, 20.003], [5.49, 6.604, 14.988], [5.603, 9.008, 22.099], [2.777, 0.734, 19.439], [7.349, 2.347, 21.613], [3.155, 0.281, 17.513], [7.256, 8.478, 18.793], [9.105, 5.196, 23.624], [8.919, 9.189, 19.701], [7.355, 4.873, 21.808], [0.726, 0.58, 19.11], [1.918, 9.641, 12.265], [10.333, 2.6, 14.79], [8.602, 8.156, 15.272], [5.61, 3.743, 15.103], [5.097, 4.727, 17.048], [2.444, 5.455, 16.812], [10.068, 6.19, 19.974], [8.726, 8.64, 17.166], [6.594, 10.099, 17.86], [3.228, 4.035, 18.386], [4.582, 9.571, 15.711], [4.153, 3.587, 11.84], [7.87, 1.749, 12.463], [8.103, 4.94, 9.67], [5.138, 8.308, 14.368], [2.584, 6.204, 13.212]]}, "structure_after_r2SCAN": {"cell_angstrom": [10.5, 10.5, 29.0], "elements": "Si O O Si Si O O O O Si O O O Si O Si O Si O O O O Si O Si Si Si Si O O Si O O O Si Si Si Si O O O O Si O O O Si O O O O O O O O Si O O O O O O O O O Si O Si O Si O Si O O O Hf O O Hf O Hf Hf Hf O O Hf Hf O Hf O O O Hf O Hf O O O O O Hf Hf O O Hf O Hf O O O O O O Hf Hf O O Hf O O O O O Hf O Hf O O O Hf O Hf O O O Hf Hf O O Hf O O O O Na O Ta Na O O Na O O Na O O O Na Ta Na", "tags": "0111101011101010110111000111001100110100100001010011111111011110001000012122112121212112222112111121222122111121111221221211222222122112121121211111111111111111", "positions_angstrom": [[6.169, 8.598, 8.756], [0.94, 3.807, 12.456], [8.241, 9.569, 11.987], [8.884, 0.571, 11.857], [8.892, 5.736, 17.272], [3.147, 6.063, 6.997], [1.818, 7.494, 11.678], [7.966, 6.501, 6.253], [5.352, 8.119, 10.077], [8.018, 7.984, 12.252], [9.339, 3.908, 19.845], [3.481, 0.656, 8.416], [6.397, 4.108, 12.813], [1.668, 5.991, 7.687], [8.641, 6.319, 15.801], [1.436, 3.488, 6.388], [4.568, 1.616, 14.992], [0.98, 3.609, 14.098], [7.749, 8.847, 8.947], [0.84, 5.074, 14.797], [4.974, 1.252, 10.439], [2.237, 0.27, 14.5], [9.06, 3.06, 6.733], [9.16, 4.525, 7.378], [2.323, 1.757, 8.604], [10.291, 4.156, 11.363], [5.446, 4.569, 11.539], [0.958, 7.014, 10.482], [2.502, 4.258, 5.375], [5.231, 5.897, 5.597], [8.902, 7.926, 9.619], [8.894, 4.155, 12.182], [0.892, 1.212, 9.126], [1.892, 6.64, 9.167], [5.062, 7.618, 11.571], [7.788, 3.266, 12.991], [6.396, 6.218, 6.741], [3.23, 1.544, 14.097], [6.425, 4.864, 7.678], [9.197, 1.808, 7.767], [8.156, 7.184, 10.846], [5.918, 7.503, 7.596], [6.14, 3.351, 7.101], [2.119, 2.193, 7.052], [5.834, 2.175, 8.171], [2.821, 2.614, 9.905], [3.899, 4.96, 6.024], [4.203, 8.57, 12.568], [10.445, 3.09, 5.793], [4.702, 3.563, 6.352], [3.412, 7.637, 14.9], [3.3, 1.31, 12.44], [0.075, 5.623, 10.742], [9.988, 3.181, 10.052], [4.713, 6.058, 11.782], [3.822, 2.187, 11.148], [6.159, 4.412, 10.186], [9.034, 0.743, 10.221], [7.493, 2.953, 6.218], [8.771, 7.205, 13.39], [6.41, 7.823, 12.519], [10.404, 8.287, 10.084], [10.515, 5.668, 17.434], [9.209, 6.753, 8.585], [0.376, 6.528, 6.766], [5.028, 0.92, 8.835], [10.274, 0.665, 12.651], [9.854, 1.72, 9.249], [5.696, 10.062, 8.335], [9.309, 6.097, 7.136], [1.32, 4.409, 7.748], [1.108, 5.95, 16.195], [7.423, 10.15, 21.601], [4.353, 5.874, 19.088], [2.169, 2.415, 23.367], [5.673, 3.786, 21.892], [7.868, 3.18, 14.594], [8.161, 6.476, 18.552], [3.925, 6.37, 22.994], [2.592, 9.247, 19.764], [2.173, 3.785, 21.894], [2.465, 9.127, 16.096], [9.172, 9.036, 21.894], [6.662, 2.168, 17.159], [5.676, 5.225, 23.418], [5.239, 0.656, 16.855], [4.281, 6.47, 16.517], [7.421, 7.624, 21.41], [0.425, 6.372, 22.994], [0.42, 7.624, 21.41], [9.173, 7.666, 23.367], [5.842, 7.27, 17.742], [9.749, 10.299, 17.927], [5.675, 10.475, 23.417], [8.641, 2.634, 16.368], [7.095, 8.921, 14.764], [6.026, 3.671, 19.64], [4.941, 1.198, 18.928], [2.17, 7.665, 23.369], [10.041, 9.184, 14.347], [2.172, 9.036, 21.896], [7.425, 6.371, 22.994], [3.918, 7.624, 21.411], [8.764, 1.461, 18.68], [0.423, 1.122, 22.992], [0.423, 10.149, 21.604], [0.126, 2.598, 19.147], [2.456, 2.966, 14.361], [0.759, 10.103, 16.523], [10.409, 2.962, 17.228], [0.419, 2.373, 21.408], [3.246, 7.978, 17.516], [9.037, 0.695, 16.053], [6.821, 1.885, 19.231], [6.273, 5.256, 18.441], [9.173, 10.474, 23.418], [3.916, 2.373, 21.408], [0.102, 0.518, 14.747], [0.425, 4.9, 21.605], [2.174, 10.474, 23.418], [2.151, 2.761, 19.452], [5.67, 2.416, 23.363], [1.027, 7.522, 15.899], [4.08, 7.82, 19.339], [2.176, 5.223, 23.419], [3.923, 1.122, 22.992], [9.17, 2.416, 23.363], [3.923, 4.9, 21.604], [5.671, 7.666, 23.366], [9.173, 3.787, 21.892], [7.997, 4.383, 17.344], [7.424, 1.123, 22.99], [3.922, 10.149, 21.604], [5.672, 8.882, 19.814], [5.615, 6.616, 14.916], [5.672, 9.037, 21.893], [2.854, 0.752, 19.277], [7.418, 2.376, 21.407], [3.232, 0.287, 17.364], [7.343, 8.478, 18.668], [9.174, 5.225, 23.418], [9.013, 9.212, 19.56], [7.424, 4.902, 21.602], [0.804, 0.612, 18.949], [1.95, 9.64, 12.21], [10.379, 2.578, 14.632], [8.752, 8.138, 15.158], [5.676, 3.704, 14.996], [5.242, 4.723, 16.893], [2.556, 5.417, 16.667], [10.193, 6.214, 19.784], [8.812, 8.633, 17.041], [6.723, 10.121, 17.735], [3.425, 3.973, 18.204], [4.709, 9.552, 15.636], [4.169, 3.591, 11.82], [7.846, 1.741, 12.368], [8.122, 4.946, 9.731], [5.251, 8.307, 14.292], [2.551, 6.233, 13.233]]}, "run_times": ["melt and quench of 2 cells with the learned potential PET-MAD, 64 runs (160 atoms): 1,994 to 6,026 s each on 4 vCPUs (AMD EPYC, Intel Xeon).", "r²SCAN relaxation, 127 runs (160 atoms): 106 to 1,113 s each on 16 vCPUs (AMD EPYC, Intel Xeon).", "HSE06 single point, 4 runs (160 atoms): 590 to 739 s each on 16 vCPUs (AMD EPYC, Intel Xeon)."]}